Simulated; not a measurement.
{"formula": "Bi2In4S9", "space_group": "P-3c1", "property": "point defect", "of": {"defect": "Bi vacancy"}, "method": {"name": "r²SCAN supercell at one k-point, searched from several starting structures in PBEsol, corrected for its size, and set against HSE06's band edges", "program": "VASP 6.6.1, with our DFT code for the band edges and the permittivity, and pydefect 0.10.1 for the correction"}, "notes": ["Charges from +3 to −3 were calculated, in a supercell of 90 atoms whose images lie 11.7 Å apart. There, at one mean-value k-point, away from Γ, VASP relaxed 45 defect structures with PBEsol, and then, with r²SCAN, the best at each charge that the defect held. A relaxation stops, often at its first step in the second functional, once it is predicted to gain under 4 meV more in the first or 8 meV in the second, and that gain is counted. One that runs out of steps may have up to 50 meV left. The size correction (after Kumagai and Oba) uses a static permittivity of 25 to 29 by axis.", "At a charge of −1 or above, the vacancy's holes can bond the anions around it in many ways. So further starting structures brought those anions together, or moved one towards the empty site. The most promising new structures, if any, were also relaxed in r²SCAN, and count where it finds them clearly lower. A still lower one isn't ruled out.", "Only the nearest neighbours are listed, so longer bonds may be left out.", "The remaining notes are on the crystal's structure and ground state.", "Without spin–orbit coupling, the gap in r²SCAN of a compound of Pb, Bi or Po can be far wider than the real one, as it is in PbTe and Bi₂Te₃.", "With spin–orbit coupling a gap in r²SCAN is usually too narrow, so it needn't be nearer the real one than the gap without."], "caution": "Some of these results are doubtful; see the notes after them.", "values": {"host_band_gap_eV": 1.95, "stable_charges": [3, 1, -1, -3], "further_charges_may_be_stable": true, "transition_levels": [{"charges": "+3/+1", "above_valence_band_eV": 0.28, "below_conduction_band_eV": 1.67}, {"charges": "+1/-1", "above_valence_band_eV": 0.79, "below_conduction_band_eV": 1.16}, {"charges": "-1/-3", "above_valence_band_eV": 0.87, "below_conduction_band_eV": 1.08}], "formation_energy_with_fermi_level_at_valence_band_top_eV": {"+3": 0.17, "+1": 0.74, "-1": 2.31, "-3": 4.06}, "formation_energy_with_fermi_level_in_mid_gap_eV": 1.13, "growth_for_these_energies": {"favours_the_defect": "most", "chemical_potentials_from_elements_at_0_K_eV": {"Bi": -1.1}, "in_equilibrium_with": ["the phases into which the crystal would decompose, in its place", "elemental S", "solid In₂S₃ from the Materials Project", "solid BiInS₃ (structure by analogy)"]}, "opposite_growth": {"chemical_potentials_from_elements_at_0_K_eV": {"Bi": 0.0}, "in_equilibrium_with": ["the phases into which the crystal would decompose, in its place", "elemental Bi"], "adds_to_formation_energy_eV": 1.1}}, "structure": {"cell": {"a": 6.765, "c": 18.208}, "sites": [["Bi", "4c", 0, 0, 0.146], ["In", "4d", "1/3", "2/3", 0.0199], ["In", "4d", "1/3", "2/3", 0.3154], ["S", "6f", 0.32, 0, 0.25], ["S", "12g", 0.0343, 0.3829, 0.919]], "relaxed_in": "r²SCAN", "starting_structure": "a calculated one from the Alexandria database"}, "ground_state": {"method": "r²SCAN", "program": "our DFT code", "energy_above_hull_meV_per_atom": 54, "magnetic_order": "none"}, "notes_on_the_results": {"notes": ["Aligned by the mean electrostatic potential, HSE06's valence-band top lies 0.26 eV below r²SCAN's, and its conduction-band bottom 0.10 eV above r²SCAN's, whose gap is 1.59 eV with the supercell's settings. These values leave out spin–orbit coupling, which narrows the ground state's gap by 0.22 eV. Unless it is said below, a deep level stays put while those edges move, so its depth changes by that edge's shift.", "The level (+3/+1) is where those two charges cross, but the charge +2 may be stable between them, since its electron might trap itself in so polar a crystal, and no distortion that would trap it was calculated. The charge of +1 may not be stable at all, since the state at a charge of +2 may lie lower. The level (+1/−1) is where those two charges cross, but the charge 0 may be stable between them, since its hole might trap itself in so polar a crystal, and no distortion that would trap it was calculated. The charge of +1 may not be stable at all, since the state at a charge of 0 may lie lower. The level (−1/−3) takes more than one electron at once (negative U), and there the charge −2 lies 0.50 eV higher with its hole self-trapped (and its self-interaction taken out).", "At a charge of −3, its 6 nearest S (at first 2.75 to 2.88 Å away) move about 0.1 Å inwards. At a charge of −1, one S atom nearby moves 1.2 Å, and then has 1 S at 2.06 Å, while one other S atom moves 0.8 Å. At a charge of +1, one S atom nearby moves 2.6 Å, into the empty site, and then has 2 S at 2.03 to 2.11 Å. At a charge of +3, one S atom nearby moves 2.5 Å, into the empty site, and then has 2 S at 2.06 to 2.10 Å, and 5 atoms have between them formed 3 S–S bonds of 2.06 to 2.10 Å.", "These energies put the crystal 54 meV per atom above its competing phases of other formulas, so it is taken as level with them, which narrows the chemical potentials' range or fixes them.", "The following capture's numbers are only for information, and aren't settled, since one of its two states is never stable. At a charge of −2 the defect can capture an electron from the conduction-band bottom, which frees 1.58 eV. The atoms then move, by 4.4 amu^½ Å in mass-weighted distance, and give 0.56 eV to phonons, so the emission peaks at 1.01 eV. Of that relaxation, 0.13 eV is the correction for the cell's size, mostly for the ions' polarisation beyond it. The motion and its forces are only those within the cell. By the forces that set off that motion, the phonons' mean energy is 23 meV, and so the Huang–Rhys factor is 24. That makes the band 0.27 eV wide at half its height in the cold, and 0.41 eV at 300 K. The two states' parabolas cross 0.46 eV up, which is the classical barrier to capture without light. Any error in HSE06's gap passes into these energies. This capture is at the level (−2/−3), 0.37 eV above the valence-band top and 1.58 eV below the conduction-band bottom. That isn't among the levels above, since the state at a charge of −2 misses being stable by 0.50 eV where it comes nearest. In that state the hole traps itself. 59% of its orbital is on one S, with 15% on another S nearby. The first S's 3 bonds to In, of 2.53 to 2.61 Å, lengthen by 0.09 Å. The S moves 0.29 Å relative to those neighbours.", "These further numbers aren't settled. A state at a charge of +2 isn't counted, since this method can't put a further, loosely held hole on the same footing as the trapped first one. If it is counted, then by r²SCAN's own states, at +3, +2, +1, 0, −1, −2 and −3, without the trapped one, (0/−1) lies 0.46 eV inside the valence band, and the metastable (+3/+2) lies 0.59 eV above the valence-band top. A carrier in a wide orbital is counted from its band edge there, and moves with it from r²SCAN to HSE06. The energy of so spread a hole depends on the cell. At its one k-point, the perfect crystal's highest filled level lies 0.13 eV below the valence-band top.", "With the Fermi level at the valence-band top, the formation energy is 3.69 eV at a charge of −2. By these runs that charge is never stable.", "With the Fermi level less than 0.60 eV below the conduction-band bottom its energy is below zero, so it would form until it had pushed the Fermi level back. No growth is in equilibrium with so unstable a crystal. Its own atoms' chemical potentials are on average 0.05 eV higher than those that are used, and one element's may be many times that, which would shift the formation energies, but not the levels.", "The remaining notes are on the crystal's structure and ground state.", "Another structure of this formula, a measured one (COD 2107395) in space group P2_1/m, lies 48 meV per atom below the crystal.", "The ground state's band edges weren't searched for again with spin–orbit coupling, so its gap with that may be too wide."], "on_the_method": {"known_error": "This sort of defect wasn't checked systematically, but donors' levels deeper than 0.1 eV were 0.4 eV from measured ones on average, and anion vacancies' 0.6 eV; formation energies were 0.5 eV off for Schottky and Frenkel pairs, nearly all in halides, and a like calculation of neutral oxygen vacancies was 0.8 eV off."}}, "run_times": {"this_property": ["Our DFT code, r²SCAN single point (30 atoms, 36 k-points): 20 s on 4 vCPUs (AMD EPYC).", "Our DFT code, HSE06 single point with band energies (30 atoms, 36 k-points, bands at 2 k-points): 3.6 min on 32 vCPUs (AMD EPYC).", "Our DFT code, r²SCAN single point with band energies (30 atoms, 36 k-points, bands at 4 k-points): 18 s on 16 vCPUs (AMD EPYC).", "Our DFT code, r²SCAN DFPT Γ-point phonons, permittivity and Born charges with their ground state (30 atoms, 36 k-points, further k-points of its own for the field's response): 2.3 min on 16 vCPUs (AMD EPYC).", "pydefect, finite-size charge corrections, 61 runs: 2 to 7 s each on 4 vCPUs, summing to 2.6 min.", "Its runs, timed or not, include those on the perfect crystal, and any on an element, but not those behind its hull of competing phases."]}}